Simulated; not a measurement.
{"material": "amorphous Zn₅₇Mg₂₀Ga₁₄Al₉ oxide", "nominal_atomic_percent": {"Al": 4.26, "Ga": 6.62, "Mg": 9.46, "O": 52.72, "Zn": 26.95}, "how_its_cells_were_made": "The learned potential PET-MAD-S 1.6 cooled 6 melts of about 100 atoms (starting temperature 2600 to 3000 K) at 57 to 66 K/ps, with its pressure corrected to DFT's, to 45% of their starting temperature, and then to 300 K in a few ps. VASP, in r²SCAN+rVV10 without spin, then relaxed each glass's atoms and volume at 0 K. Springs kept the hot anions from pairing. So fast a quench leaves more disorder than a real glass has, and the composition may really crystallise or unmix.", "cell": "Number 2 of 6. One cell's values scatter about the glass's.", "atoms_in_the_cell": {"Al": 5, "Ga": 7, "Mg": 9, "O": 54, "Zn": 27}, "structure": {"method": "A learned potential's quench, last relaxed in r²SCAN+rVV10 by our DFT code.", "cubic_cell_side_angstrom": 10.691, "positions_angstrom": {"Al": [[3.9, 7.9, 7.5], [2.82, 1.57, 9.08], [6.99, 4.38, 3.31], [4.09, 9.77, 10.01], [3.61, 5.26, 0.16]], "Ga": [[6.88, 4.49, 6.02], [0.8, 9.83, 8.85], [4.51, 8.13, 4.39], [8.87, 10.48, 0.39], [2.12, 1.08, 3.67], [4.19, 3.28, 2.76], [7.89, 5.87, 0.49]], "Mg": [[4.11, 5.56, 5.6], [1.83, 7.58, 10.66], [1.89, 8.73, 3.48], [0.1, 4.99, 10.07], [5.61, 0.74, 7.64], [0.14, 2.01, 9.57], [10.1, 4.7, 6.84], [4.95, 10.34, 2.68], [1.31, 2.42, 6.87]], "O": [[4.19, 0.5, 9.0], [0.35, 8.97, 4.63], [7.92, 1.35, 0.95], [5.1, 10.28, 0.67], [6.27, 2.16, 8.86], [4.42, 1.13, 6.25], [9.09, 9.39, 1.82], [6.68, 7.09, 10.58], [5.05, 7.86, 6.15], [2.54, 9.01, 7.17], [7.06, 10.37, 6.88], [1.3, 7.8, 1.85], [1.0, 2.41, 3.1], [4.83, 5.01, 9.65], [10.51, 3.32, 0.34], [9.31, 6.74, 3.36], [5.41, 4.87, 7.05], [1.35, 10.47, 2.61], [3.05, 3.02, 8.1], [3.74, 6.78, 1.05], [3.55, 9.68, 4.12], [1.12, 4.97, 2.66], [10.37, 6.65, 6.63], [9.7, 6.17, 0.6], [6.41, 0.44, 3.73], [6.58, 5.64, 4.58], [6.82, 3.09, 4.8], [0.53, 7.93, 9.07], [7.01, 5.76, 2.11], [3.61, 4.05, 4.37], [1.39, 0.89, 8.26], [9.41, 0.71, 4.55], [0.51, 4.06, 8.32], [7.86, 4.35, 10.17], [3.85, 1.48, 3.12], [4.75, 8.47, 8.95], [2.01, 5.62, 10.15], [0.28, 3.55, 5.53], [10.54, 0.04, 10.33], [5.73, 8.31, 3.04], [2.36, 9.48, 10.23], [5.97, 3.27, 2.34], [2.08, 1.81, 10.65], [8.22, 4.51, 7.2], [3.33, 3.98, 1.32], [9.31, 1.87, 8.39], [1.62, 0.93, 5.47], [10.08, 9.7, 7.51], [7.65, 10.2, 9.72], [8.03, 8.51, 5.02], [3.01, 6.35, 7.26], [8.67, 3.62, 2.88], [3.16, 6.9, 4.24], [7.58, 7.36, 8.08]], "Zn": [[6.35, 5.86, 8.76], [6.73, 8.58, 9.43], [10.14, 10.15, 3.23], [0.05, 10.46, 5.86], [7.4, 7.25, 3.63], [8.69, 3.13, 0.79], [4.93, 3.51, 8.41], [1.48, 3.23, 1.36], [9.96, 2.54, 4.15], [10.08, 7.72, 1.8], [9.79, 7.56, 5.03], [2.46, 6.29, 2.51], [6.27, 0.95, 10.44], [1.53, 0.13, 0.78], [2.32, 4.86, 8.33], [9.48, 7.77, 8.05], [8.56, 0.22, 7.98], [7.25, 1.77, 2.72], [7.71, 10.45, 4.97], [1.67, 4.01, 4.24], [5.36, 1.78, 4.82], [3.14, 10.47, 6.04], [1.32, 7.45, 7.12], [9.95, 5.13, 2.54], [6.92, 8.37, 6.56], [5.55, 7.15, 1.48], [7.97, 3.16, 8.59]]}}, "density": {"method": "The volume that VASP's r²SCAN+rVV10 gave after the learned potential's quench.", "known_error": "It was 4% from the measured density (root mean square) in 45 oxide glasses and dense films.", "g_per_cm3": 4.72}, "thermal_conductivity": {"method": "Calculated by the harmonic theory of Allen and Feldman, in r²SCAN+rVV10 without spin, by our plane-wave PAW DFT code. That relaxed the cell's atoms again at its volume, to 0.003 eV/Å, and found its force constants by perturbation theory, at 500 eV and Γ. They were interpolated to 4×4×4 wavevectors, with the long-ranged forces of the Born charges. A mode's diffusivity sums its couplings to the others by the heat flux, and we gave that sum's delta function a Gaussian's standard deviation of 1.1 meV, which is four spacings of the lower half of the modes. The modes have Bose–Einstein statistics, and the structure is frozen at every temperature. Anharmonicity, the long free paths of sound waves, any electrons' heat and a film's interfaces are left out.", "known_error": "It usually reads low, and it failed its check on films. For about 55 bulk oxide glasses at room temperature, it gave a median 0.8 of the measured value, and 0.65 to 1.1 for eight in ten. About a quarter of those were measured as diffusivities, which we multiplied by our own heat capacities. For 19 oxide and nitride films the median was 0.8 too, but that range was 0.5 to 1.6, and it predicted the changes between one laboratory's films no better than assuming none. In–Zn and In–Ga–Zn oxides read 0.45 to 0.75, and no oxide of Hf or Zr could be checked. Other temperatures are nearly unchecked, and the cold values can be much lower still, as Si₃N₄'s was at 100 K.", "at_300_k_w_per_m_k": 0.828, "along_x_y_and_z_at_300_k_w_per_m_k": [0.821, 0.827, 0.835], "by_temperature_w_per_m_k": {"100 K": 0.475, "150 K": 0.62, "200 K": 0.717, "250 K": 0.782, "300 K": 0.828, "400 K": 0.884, "500 K": 0.914, "600 K": 0.932}}, "dielectric_response": {"method": "Perturbation theory in r²SCAN+rVV10 by our DFT code, on a shifted 2×2×2 mesh, with the ions' part from the harmonic modes at Γ. One soft mode can dominate that part in a cell.", "known_error": "These weren't themselves checked against measurements. In 356 oxide cells both constants were a median 2% above those of a method in VASP, whose static constant erred by about 25% against measured oxides. That one was 1.6 to 1.8 times too high for five of nine films with much La or Zr, and only 0.4 to 0.6 of the four highest measured constants, those of Nb₂O₅, SrTa₂O₆, LaLuO₃ and a bismuth borate.", "electronic_dielectric_constant": 3.58, "static_dielectric_constant": 11.1, "mean_born_charges_e": {"Al": 2.64, "Ga": 2.73, "Mg": 2.03, "O": -1.95, "Zn": 2.04}}, "run_times": ["r²SCAN+rVV10 relaxation, perturbation theory with a field and Allen–Feldman sums in our DFT code (102 atoms): 659 s on 16 vCPUs (AMD EPYC)."]}